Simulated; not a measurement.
{"material": "amorphous Hf₇₇Si₂₃ oxynitride with 25% N", "nominal_atomic_percent": {"Hf": 27.72, "N": 16.0, "O": 48.0, "Si": 8.28}, "how_its_cells_were_made": "The learned potential PET-MAD-S 1.6 cooled 6 melts of about 100 atoms (starting temperature 4300 to 4500 K) at 96 to 98 K/ps, with its pressure corrected to DFT's, to 45% of their starting temperature, and then to 300 K in a few ps. VASP, in r²SCAN+rVV10 without spin, then relaxed each glass's atoms and volume at 0 K. Springs kept the hot anions from pairing. So fast a quench leaves more disorder than a real glass has, and the composition may really crystallise or unmix.", "cells": 6, "density": {"method": "The volume that VASP's r²SCAN+rVV10 gave after the learned potential's quench.", "known_error": "It was 4% from the measured density (root mean square) in 45 oxide glasses and dense films.", "g_per_cm3": 8.2}, "thermal_conductivity": {"method": "Calculated by the harmonic theory of Allen and Feldman, in r²SCAN+rVV10 without spin, by our plane-wave PAW DFT code. That relaxed each cell's atoms again at its volume, to 0.003 eV/Å, and found its force constants by perturbation theory, at 500 eV and Γ. They were interpolated to 4×4×4 wavevectors, with the long-ranged forces of the Born charges. A mode's diffusivity sums its couplings to the others by the heat flux, and we gave that sum's delta function a Gaussian's standard deviation of 1.2 meV, which is four spacings of the lower half of the modes. The modes have Bose–Einstein statistics, and the structure is frozen at every temperature. Anharmonicity, the long free paths of sound waves, any electrons' heat and a film's interfaces are left out.", "known_error": "It usually reads low, and it failed its check on films. For about 55 bulk oxide glasses at room temperature, it gave a median 0.8 of the measured value, and 0.65 to 1.1 for eight in ten. About a quarter of those were measured as diffusivities, which we multiplied by our own heat capacities. For 19 oxide and nitride films the median was 0.8 too, but that range was 0.5 to 1.6, and it predicted the changes between one laboratory's films no better than assuming none. In–Zn and In–Ga–Zn oxides read 0.45 to 0.75, and no oxide of Hf or Zr could be checked. Other temperatures are nearly unchecked, and the cold values can be much lower still, as Si₃N₄'s was at 100 K.", "numerical_tests": "In tests on three to fourteen oxide cells each, other k-points, a higher cutoff or HSE06 moved the value at 300 K by under 2%. Twice the atoms moved Al₂O₃'s by 2%, and SiO₂'s by −1 ± 8%. VASP's force constants, with our own sum, agreed within 3% in two cells.", "at_300_k_w_per_m_k": 0.732, "its_standard_error_over_the_cells": 0.02, "by_cell_at_300_k_w_per_m_k": {"1": 0.67, "2": 0.767, "3": 0.766, "4": 0.749, "5": 0.726, "6": 0.715}, "thermal_diffusivity_at_300_k_mm2_per_s": 0.309, "by_temperature_w_per_m_k": {"100 K": 0.36, "150 K": 0.493, "200 K": 0.596, "250 K": 0.674, "300 K": 0.732, "400 K": 0.808, "500 K": 0.851, "600 K": 0.878}}, "minimum_thermal_conductivity": {"method": "Cahill and Pohl's formula, for comparison, with the speeds of sound from Voigt's averages of VASP's r²SCAN+rVV10 elastic constants. For those a learned potential proposed how the ions follow a strain.", "known_error": "For about 75 oxides and nitrides, the value at 300 K was a median 1.0 times the measured one, and 0.7 to 1.6 for eight in ten. Such cells' Young's moduli average about a fifth under the measured ones, so the speeds are probably a tenth low.", "longitudinal_and_transverse_speeds_km_per_s": [4.93, 2.63], "at_300_k_w_per_m_k": 0.94, "at_high_temperature_w_per_m_k": 1.1}, "thermodynamics": {"method": "Our harmonic sums over the same r²SCAN+rVV10 modes of our DFT code, at constant volume.", "known_error": "They weren't checked against measurements. They leave out anharmonicity, expansion, the glass transition and the configurational entropy.", "heat_capacity_j_per_g_k": {"100 K": 0.12, "150 K": 0.178, "200 K": 0.224, "250 K": 0.261, "300 K": 0.289, "400 K": 0.327, "500 K": 0.35, "600 K": 0.365}, "vibrational_entropy_at_300_k_j_per_k_and_mole_of_atoms": 18.8, "zero_point_energy_mev_per_atom": 76.4}, "vibrations": {"method": "Our sums over the same harmonic r²SCAN+rVV10 modes and Allen–Feldman diffusivities of our DFT code, with the cells pooled. A participation ratio is 1 where all atoms share a mode's energy equally.", "known_error": "They weren't checked against measurements. In four cells of various glasses, VASP's wavenumbers agreed within about 5 cm⁻¹ (root mean square). So small a cell describes the lowest band poorly, and overstates a localised mode's participation ratio.", "columns": ["per cent of the modes", "their mean diffusivity in mm²/s", "per cent of the conductivity at 300 K", "their mean participation ratio at Γ", "per cent of the infrared intensity at Γ, by the Born charges of every cell"], "by_wavenumber_per_cm": {"0 to 100": [9.3, 0.522, 21.7, 0.22, 0.7], "100 to 200": [18.0, 0.332, 26.1, 0.26, 4.0], "200 to 300": [13.6, 0.238, 13.1, 0.34, 12.4], "300 to 400": [12.5, 0.279, 12.6, 0.32, 16.4], "400 to 500": [12.3, 0.272, 10.5, 0.31, 16.8], "500 to 600": [11.1, 0.273, 7.9, 0.29, 15.9], "600 to 700": [7.0, 0.302, 4.5, 0.25, 8.2], "700 to 800": [5.7, 0.207, 2.0, 0.16, 6.9], "800 to 900": [4.8, 0.155, 1.0, 0.11, 8.5], "900 to 1000": [3.8, 0.129, 0.5, 0.08, 6.2], "1000 to 1100": [1.8, 0.092, 0.1, 0.05, 3.8], "1100 to 1200": [0.1, 0.017, 0.0, 0.02, 0.3]}}, "dielectric_response": {"method": "Perturbation theory in r²SCAN+rVV10 by our DFT code, on a shifted 2×2×2 mesh, with the ions' part from the harmonic modes at Γ. One soft mode can dominate that part in a cell, so these are medians over every cell.", "known_error": "These weren't themselves checked against measurements. In 356 oxide cells both constants were a median 2% above those of a method in VASP, whose static constant erred by about 25% against measured oxides. That one was 1.6 to 1.8 times too high for five of nine films with much La or Zr, and only 0.4 to 0.6 of the four highest measured constants, those of Nb₂O₅, SrTa₂O₆, LaLuO₃ and a bismuth borate.", "electronic_dielectric_constant": 4.59, "static_dielectric_constant": 18.2, "mean_born_charges_e": {"Hf": 4.82, "N": -2.85, "O": -2.43, "Si": 3.45}}, "run_times": ["r²SCAN+rVV10 relaxation, perturbation theory with a field and Allen–Feldman sums in our DFT code, 6 runs (100 atoms): 740 to 1,464 s each on 16 vCPUs (AMD EPYC)."]}